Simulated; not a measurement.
{"material": "TaPd₂ on ZnO(0001)", "family": "contacts to zinc oxide and gallium oxide", "design": {"semiconductor": "ZnO", "face": "(0001)", "contact": "TaPd2"}, "name": "TaPd₂ on ZnO(0001)", "semiconductor": "ZnO", "semiconductor_face": "(0001)", "contact": "TaPd2", "contact_structure": "relaxed from COD 1523675", "contact_space_group": "Immm", "spin": "none, so any magnetic order is left out", "terminating_element": null, "segregated_element": null, "method": "Periodic cells of alternating semiconductor and contact, each with two interfaces and its own orientation of the contact, which takes the strain. The learned potential PET-MAD chose each cell's endings and arrangement. Our DFT code then relaxed all but the semiconductor's middle in r²SCAN (PAW, 480 eV). A barrier joins r²SCAN's Fermi level to the bulk's HSE06 band edges through the electrostatic potential in that middle, with spin–orbit coupling in the valence edge. It is the named face's, and the interface energy is the mean of that face's and the opposite one's. The interface energy is against the bulk semiconductor and the strained contact, whose strain energy is the learned potential's, at the chemical potentials given, which are in the middle of any range that is left free, and against the pure element for any added atoms. That with no reservoir has each cell at the potentials that favour it least, of those that the two crystals allow. A relaxation has settled once its forces are under 0.12 eV/Å and the next step promises under 0.03 eV, or once they are under 0.35 eV/Å and two steps have gained under 0.03 eV.", "check_against_measurements": {"summary": "This method failed its comparison with measurements on such contacts. Against published electron barriers of 28 contacts on ZnO and β-Ga₂O₃, it was 0.57 eV off (root mean square), and 0.28 eV too low on average. The difference between two contacts was 0.75 eV off, which is worse than the 0.25 eV of predicting none, as it makes barriers vary with the metal far more than measured ones do. Compounds and interface energies are unchecked. That comparison came before the search was made to favour stoichiometric faces, and a rerun of most of its cases was still worse than predicting none. The calculated gaps of ZnO and β-Ga₂O₃ are only 2.50 and 4.19 eV, against a measured 3.35 (as quoted in Allen's thesis, University of Canterbury, 2008) and 4.88 (as quoted by Mock et al., Physical Review B 96, 245205, 2017), so hole barriers are probably too low. So these values are this method's, and aren't known to be a real contact's.", "properties": {}}, "notes": ["on this polar face the barrier is rough, as the potential's slope in the semiconductor's middle is followed in a straight line to the face", "every interface is clean and at 0 K; the search lets the outer 3 to 4 Å of each crystal mix, which for a reactive metal can take up most or all of the contact, as that may be only 11 Å thick", "the search is short and can miss the lowest arrangement, and the barriers have no image lowering or band bending", "the k-mesh is shifted to leave out the zone's centre, so states at a band's very edge aren't sampled; a negative barrier means that the Fermi level lies in the band, and its size is rough", "VASP supplied the band edges' small steps from the k-mesh to the true extrema, and the spin–orbit shift", "in choosing the cells, any more or less O than a stoichiometric face has was priced at whichever end of the semiconductor's range of chemical potentials favours it least", "the search could add or remove outer atoms, so the element that meets the contact needn't be the one that usually ends this face"], "caution": "Some of these results are doubtful; see the notes after them.", "electron_barrier_eV": -0.83, "hole_barrier_eV": 3.33, "hse06_band_gap_eV": 2.5, "interface_energy_J_per_m2": -0.86, "interface_energy_with_no_reservoir_J_per_m2": 1.19, "values_are": "means over the cells", "cells_without_a_result": 0, "barrier_standard_error_eV": 0.35, "barrier_standard_error_is": "from these cells' scatter", "chemical_potentials_against_the_elements_eV": {"Zn": -1.64, "O": -1.64, "Ta": -0.7, "Pd": -0.35}, "cells": [{"contact_face": "(011)", "contact_strains_percent": [2.2, -0.2], "area_angstrom2": 54.5, "formula": "O54Pd32Ta17Zn49", "electron_barrier_eV": -0.36, "hole_barrier_eV": 2.86, "interface_energy_J_per_m2": -0.25, "rough_electron_barrier_at_the_opposite_face_eV": 0.19, "k_mesh": [4, 4, 1], "largest_force_eV_per_angstrom": 0.116, "relaxation_settled": true, "thickest_mixed_layer_angstrom": 0.7, "contact_atoms": 49, "contact_atoms_over_3.6_angstrom_from_the_semiconductors": 28, "structure_from_the_learned_potential": {"lattice_angstrom": [[-3.239, -5.61, 0.0], [6.478, -5.61, 0.0], [-1.692, 1.676, 37.137]], "species": ["Pd", "Pd", "Pd", "Pd", "Pd", "Pd", "Pd", "Pd", "Zn", "Ta", "Ta", "O", "O", "O", "O", "O", "O", "Zn", "Zn", "Zn", "Zn", "Zn", "O", "O", "O", "O", "O", "O", "Zn", "Zn", "Zn", "Zn", "Zn", "Zn", "O", "O", "O", "O", "O", "O", "Zn", "Zn", "Zn", "Zn", "Zn", "Zn", "O", "O", "O", "O", "O", "O", "Zn", "Zn", "Zn", "Zn", "Zn", "Zn", "O", "O", "O", "O", "O", "O", "Zn", "Zn", "Zn", "Zn", "Zn", "Zn", "O", "O", "O", "O", "O", "O", "Zn", "Zn", "Zn", "Zn", "Zn", "Zn", "O", "O", "O", "O", "O", "O", "Zn", "Zn", "Zn", "Zn", "Zn", "Zn", "Zn", "O", "Zn", "O", "O", "Zn", "O", "O", "Zn", "O", "Zn", "Zn", "Zn", "O", "O", "O", "O", "O", "O", "Ta", "Ta", "Ta", "Pd", "Pd", "Pd", "Pd", "Pd", "Pd", "Pd", "Pd", "Ta", "Ta", "Ta", "Ta", "Pd", "Pd", "Pd", "Pd", "Pd", "Pd", "Pd", "Pd", "Ta", "Ta", "Ta", "Ta", "Pd", "Pd", "Pd", "Pd", "Pd", "Pd", "Pd", "Pd", "Ta", "Ta", "Ta", "Ta"], "cartesian_positions_angstrom": [[4.636, -6.041, -14.452], [-1.025, -3.245, -14.515], [-0.234, -6.174, -14.497], [3.818, -3.318, -14.414], [2.241, -5.426, -13.251], [3.049, -8.099, -13.35], [1.378, -2.524, -13.29], [-2.633, -5.229, -13.378], [-0.118, -4.508, -12.544], [5.591, -7.189, -12.391], [0.519, -7.436, -12.201], [2.21, -2.522, -11.15], [0.069, -5.812, -11.036], [1.631, -8.266, -10.827], [4.681, -8.142, -11.0], [-0.162, -0.242, -10.937], [3.192, -5.507, -10.766], [3.247, -9.39, -10.373], [-1.676, -6.514, -10.147], [1.656, -6.214, -9.899], [3.224, -3.761, -10.024], [4.617, -6.432, -9.88], [3.241, -9.375, -8.387], [-1.624, -6.538, -8.239], [1.624, -6.528, -8.047], [3.253, -3.715, -8.117], [0.018, -3.759, -8.147], [4.83, -6.536, -8.027], [-1.581, -2.885, -7.577], [-0.045, -5.552, -7.49], [1.552, -2.809, -7.526], [-3.214, -5.577, -7.525], [1.688, -8.437, -7.529], [3.224, -5.557, -7.371], [1.639, -8.422, -5.574], [-0.01, -5.618, -5.529], [-1.633, -2.814, -5.587], [3.238, -5.597, -5.456], [1.621, -2.792, -5.552], [0.002, 0.011, -5.576], [3.24, -3.703, -4.888], [-1.629, -6.544, -4.891], [3.249, -9.348, -4.889], [1.602, -6.557, -4.89], [-0.005, -3.735, -4.908], [4.874, -6.568, -4.903], [3.239, -3.74, -2.929], [-1.619, -6.545, -2.929], [3.239, -9.35, -2.929], [1.619, -6.545, -2.929], [0.0, -3.74, -2.929], [4.858, -6.545, -2.929], [1.619, -8.415, -2.296], [0.0, -5.61, -2.296], [-1.619, -2.805, -2.296], [3.239, -5.61, -2.296], [1.619, -2.805, -2.296], [0.0, 0.0, -2.296], [1.619, -8.415, -0.316], [0.0, -5.61, -0.316], [-1.619, -2.805, -0.316], [3.239, -5.61, -0.316], [1.619, -2.805, -0.316], [0.0, 0.0, -0.316], [3.239, -3.74, 0.316], [-1.619, -6.545, 0.316], [3.239, -9.35, 0.316], [1.619, -6.545, 0.316], [0.0, -3.74, 0.316], [4.858, -6.545, 0.316], [3.239, -3.74, 2.296], [-1.619, -6.545, 2.296], [3.239, -9.35, 2.296], [1.619, -6.545, 2.296], [0.0, -3.74, 2.296], [4.858, -6.545, 2.296], [1.619, -8.415, 2.929], [0.0, -5.61, 2.929], [-1.619, -2.805, 2.929], [3.239, -5.61, 2.929], [1.619, -2.805, 2.929], [0.0, 0.0, 2.929], [1.622, -8.43, 4.925], [-0.016, -5.608, 4.937], [-1.608, -2.792, 4.925], [3.235, -5.624, 4.912], [1.624, -2.806, 4.926], [-0.003, 0.005, 4.938], [3.237, -3.761, 5.5], [-1.634, -6.556, 5.518], [3.257, -9.34, 5.509], [1.616, -6.554, 5.49], [0.003, -3.732, 5.513], [4.85, -6.537, 5.529], [3.204, -5.632, 8.156], [1.592, -6.566, 7.485], [-1.577, -2.76, 8.112], [3.305, -9.305, 7.529], [4.842, -6.519, 7.536], [-0.02, -5.61, 7.97], [0.013, -3.726, 7.526], [-1.647, -6.567, 7.555], [1.625, -8.46, 8.018], [3.246, -3.798, 7.494], [1.674, -2.828, 8.124], [3.232, -11.183, 8.081], [5.033, -3.874, 11.529], [1.345, -8.329, 9.976], [6.14, -5.35, 10.009], [1.684, -3.156, 10.07], [2.844, -5.988, 10.086], [0.052, -5.5, 10.091], [-1.028, -2.584, 10.181], [1.362, -6.719, 10.91], [0.292, -3.779, 11.061], [5.736, -6.558, 11.322], [-1.46, -5.918, 12.325], [2.634, -3.031, 12.343], [4.247, -8.718, 12.392], [3.496, -5.846, 12.353], [1.008, -5.082, 13.358], [1.833, -7.775, 13.447], [0.219, -2.326, 13.437], [2.662, -10.709, 13.567], [4.295, -7.122, 14.642], [-1.372, -4.325, 14.639], [-0.572, -7.081, 14.6], [3.474, -4.262, 14.618], [0.294, -0.745, 15.794], [1.098, -3.526, 15.766], [1.917, -6.282, 15.766], [2.721, -9.083, 15.791], [-0.5, -5.538, 16.915], [0.308, -8.321, 16.901], [4.367, -5.532, 16.899], [-1.312, -2.742, 16.929], [2.796, -7.536, 18.074], [3.608, -10.371, 18.066], [1.172, -1.96, 18.071], [1.989, -4.74, 18.06], [5.281, -6.776, 19.244], [-0.389, -3.976, 19.246], [0.423, -6.759, 19.224], [1.238, -9.569, 19.211], [-1.991, -6.015, 20.354], [2.058, -3.179, 20.35], [2.868, -5.957, 20.355], [3.677, -8.798, 20.348], [1.311, -7.992, 21.476], [5.359, -5.202, 21.506], [-0.29, -2.424, 21.555], [0.484, -5.21, 21.548]]}, "structure_relaxed_in_r2scan": {"lattice_angstrom": [[-3.239, -5.61, 0.0], [6.478, -5.61, 0.0], [-1.651, 1.679, 37.147]], "species": ["Pd", "Pd", "Pd", "Pd", "Pd", "Pd", "Pd", "Pd", "Zn", "Ta", "Ta", "O", "O", "O", "O", "O", "O", "Zn", "Zn", "Zn", "Zn", "Zn", "O", "O", "O", "O", "O", "O", "Zn", "Zn", "Zn", "Zn", "Zn", "Zn", "O", "O", "O", "O", "O", "O", "Zn", "Zn", "Zn", "Zn", "Zn", "Zn", "O", "O", "O", "O", "O", "O", "Zn", "Zn", "Zn", "Zn", "Zn", "Zn", "O", "O", "O", "O", "O", "O", "Zn", "Zn", "Zn", "Zn", "Zn", "Zn", "O", "O", "O", "O", "O", "O", "Zn", "Zn", "Zn", "Zn", "Zn", "Zn", "O", "O", "O", "O", "O", "O", "Zn", "Zn", "Zn", "Zn", "Zn", "Zn", "Zn", "O", "Zn", "O", "O", "Zn", "O", "O", "Zn", "O", "Zn", "Zn", "Zn", "O", "O", "O", "O", "O", "O", "Ta", "Ta", "Ta", "Pd", "Pd", "Pd", "Pd", "Pd", "Pd", "Pd", "Pd", "Ta", "Ta", "Ta", "Ta", "Pd", "Pd", "Pd", "Pd", "Pd", "Pd", "Pd", "Pd", "Ta", "Ta", "Ta", "Ta", "Pd", "Pd", "Pd", "Pd", "Pd", "Pd", "Pd", "Pd", "Ta", "Ta", "Ta", "Ta"], "cartesian_positions_angstrom": [[4.628, -6.047, -14.442], [-1.042, -3.218, -14.516], [-0.247, -6.192, -14.511], [3.801, -3.34, -14.411], [2.227, -5.455, -13.275], [3.032, -8.108, -13.366], [1.352, -2.51, -13.287], [-2.642, -5.242, -13.406], [-0.108, -4.531, -12.581], [5.55, -7.178, -12.382], [0.549, -7.457, -12.246], [2.23, -2.511, -11.143], [0.074, -5.804, -11.042], [1.635, -8.268, -10.794], [4.733, -8.162, -10.946], [-0.15, -0.228, -10.908], [3.232, -5.52, -10.691], [3.248, -9.388, -10.406], [-1.642, -6.503, -10.172], [1.657, -6.261, -9.939], [3.236, -3.749, -10.031], [4.662, -6.455, -9.849], [3.24, -9.376, -8.38], [-1.626, -6.534, -8.235], [1.621, -6.527, -8.056], [3.249, -3.709, -8.101], [0.014, -3.753, -8.097], [4.831, -6.541, -7.982], [-1.597, -2.889, -7.577], [-0.041, -5.563, -7.504], [1.561, -2.797, -7.534], [-3.21, -5.574, -7.534], [1.688, -8.433, -7.545], [3.212, -5.553, -7.388], [1.641, -8.421, -5.569], [-0.008, -5.621, -5.52], [-1.634, -2.816, -5.564], [3.237, -5.595, -5.453], [1.622, -2.79, -5.538], [0.005, 0.011, -5.566], [3.243, -3.703, -4.901], [-1.627, -6.542, -4.901], [3.247, -9.349, -4.897], [1.606, -6.557, -4.903], [-0.002, -3.736, -4.926], [4.873, -6.564, -4.919], [3.239, -3.74, -2.929], [-1.619, -6.545, -2.929], [3.239, -9.35, -2.929], [1.619, -6.545, -2.929], [0.0, -3.74, -2.929], [4.858, -6.545, -2.929], [1.619, -8.415, -2.296], [0.0, -5.61, -2.296], [-1.619, -2.805, -2.296], [3.239, -5.61, -2.296], [1.619, -2.805, -2.296], [0.0, 0.0, -2.296], [1.619, -8.415, -0.316], [0.0, -5.61, -0.316], [-1.619, -2.805, -0.316], [3.239, -5.61, -0.316], [1.619, -2.805, -0.316], [0.0, 0.0, -0.316], [3.239, -3.74, 0.316], [-1.619, -6.545, 0.316], [3.239, -9.35, 0.316], [1.619, -6.545, 0.316], [0.0, -3.74, 0.316], [4.858, -6.545, 0.316], [3.239, -3.74, 2.296], [-1.619, -6.545, 2.296], [3.239, -9.35, 2.296], [1.619, -6.545, 2.296], [0.0, -3.74, 2.296], [4.858, -6.545, 2.296], [1.619, -8.415, 2.929], [0.0, -5.61, 2.929], [-1.619, -2.805, 2.929], [3.239, -5.61, 2.929], [1.619, -2.805, 2.929], [0.0, 0.0, 2.929], [1.624, -8.431, 4.912], [-0.015, -5.607, 4.918], [-1.604, -2.789, 4.906], [3.234, -5.624, 4.897], [1.624, -2.806, 4.912], [0.001, 0.009, 4.925], [3.237, -3.761, 5.512], [-1.63, -6.555, 5.537], [3.265, -9.334, 5.525], [1.614, -6.552, 5.504], [0.003, -3.732, 5.528], [4.852, -6.535, 5.54], [3.205, -5.632, 8.188], [1.586, -6.568, 7.477], [-1.567, -2.743, 8.176], [3.316, -9.291, 7.522], [4.842, -6.512, 7.522], [-0.017, -5.606, 8.031], [0.006, -3.729, 7.516], [-1.641, -6.57, 7.547], [1.628, -8.462, 8.041], [3.243, -3.801, 7.487], [1.67, -2.832, 8.158], [3.238, -11.173, 8.1], [5.004, -3.874, 11.59], [1.339, -8.38, 9.981], [6.164, -5.375, 10.0], [1.628, -3.189, 10.075], [2.838, -6.029, 10.077], [0.054, -5.542, 10.096], [-1.043, -2.57, 10.164], [1.364, -6.767, 10.917], [0.232, -3.808, 11.081], [5.736, -6.555, 11.329], [-1.472, -5.906, 12.339], [2.598, -3.007, 12.36], [4.214, -8.682, 12.42], [3.488, -5.835, 12.358], [1.002, -5.081, 13.354], [1.806, -7.748, 13.447], [0.188, -2.317, 13.429], [2.651, -10.719, 13.586], [4.29, -7.111, 14.629], [-1.375, -4.313, 14.63], [-0.574, -7.07, 14.596], [3.49, -4.237, 14.601], [0.304, -0.742, 15.815], [1.103, -3.514, 15.758], [1.917, -6.257, 15.764], [2.717, -9.074, 15.799], [-0.501, -5.535, 16.921], [0.308, -8.308, 16.9], [4.366, -5.521, 16.899], [-1.312, -2.747, 16.934], [2.8, -7.516, 18.067], [3.626, -10.379, 18.078], [1.18, -1.972, 18.085], [1.996, -4.724, 18.059], [5.298, -6.766, 19.236], [-0.374, -3.987, 19.256], [0.45, -6.764, 19.22], [1.255, -9.555, 19.207], [-1.977, -6.035, 20.362], [2.07, -3.189, 20.365], [2.881, -5.963, 20.347], [3.693, -8.791, 20.342], [1.316, -8.004, 21.498], [5.377, -5.198, 21.519], [-0.299, -2.429, 21.571], [0.5, -5.209, 21.564]]}}, {"contact_face": "(011)", "contact_strains_percent": [4.8, -2.6], "area_angstrom2": 54.5, "formula": "O56Pd33Ta19Zn48", "electron_barrier_eV": -0.6, "hole_barrier_eV": 3.1, "interface_energy_J_per_m2": -1.0, "rough_electron_barrier_at_the_opposite_face_eV": 0.38, "k_mesh": [6, 4, 1], "largest_force_eV_per_angstrom": 0.058, "relaxation_settled": true, "thickest_mixed_layer_angstrom": 1.8, "contact_atoms": 52, "contact_atoms_over_3.6_angstrom_from_the_semiconductors": 28, "structure_from_the_learned_potential": {"lattice_angstrom": [[0.0, 5.61, 0.0], [-9.716, 0.0, 0.0], [-5.708, -0.103, 38.122]], "species": ["Pd", "Pd", "Pd", "Pd", "Pd", "Pd", "Pd", "Pd", "Zn", "Ta", "Pd", "Ta", "O", "Ta", "O", "O", "O", "O", "O", "O", "Zn", "Zn", "Zn", "Zn", "Zn", "O", "O", "O", "O", "O", "O", "Zn", "Zn", "Zn", "Zn", "Zn", "Zn", "O", "O", "O", "O", "O", "O", "Zn", "Zn", "Zn", "Zn", "Zn", "Zn", "O", "O", "O", "O", "O", "O", "Zn", "Zn", "Zn", "Zn", "Zn", "Zn", "O", "O", "O", "O", "O", "O", "Zn", "Zn", "Zn", "Zn", "Zn", "Zn", "O", "O", "O", "O", "O", "O", "Zn", "Zn", "Zn", "Zn", "Zn", "Zn", "O", "O", "O", "O", "O", "O", "Zn", "Zn", "Zn", "Zn", "Zn", "Zn", "Zn", "Zn", "O", "O", "Zn", "O", "O", "Zn", "O", "Zn", "Zn", "O", "O", "O", "O", "O", "O", "Ta", "Ta", "O", "O", "Ta", "Ta", "Pd", "Pd", "Pd", "Pd", "Pd", "Pd", "Pd", "Pd", "Ta", "Ta", "Ta", "Ta", "Pd", "Pd", "Pd", "Pd", "Pd", "Pd", "Pd", "Pd", "Ta", "Ta", "Ta", "Ta", "Pd", "Pd", "Pd", "Pd", "Pd", "Pd", "Pd", "Pd", "Ta", "Ta", "Ta", "Ta"], "cartesian_positions_angstrom": [[-5.857, 3.598, -15.356], [-0.992, 4.954, -15.142], [-5.838, 0.734, -15.268], [-0.986, 2.192, -15.129], [-3.709, 2.16, -14.171], [-3.68, 4.966, -14.147], [-8.513, 0.785, -13.983], [-8.502, 3.638, -13.976], [-6.398, 2.276, -13.285], [-1.492, 0.731, -12.978], [-4.774, 0.786, -12.063], [-2.996, 3.495, -12.085], [-9.552, 0.604, -11.963], [-7.972, 4.8, -11.534], [-1.75, 2.174, -11.573], [-1.977, 5.019, -11.502], [-6.553, 3.777, -10.874], [-9.293, 3.697, -10.788], [-3.936, 3.417, -10.519], [-7.655, 0.706, -10.466], [-9.329, 1.789, -10.281], [-6.161, 1.912, -10.17], [-5.099, 4.952, -10.011], [-3.682, 1.458, -9.929], [-1.024, 4.531, -9.863], [-0.004, 1.85, -8.374], [-6.423, 1.927, -8.204], [-3.21, 1.812, -8.12], [-4.916, 4.703, -8.096], [-1.602, 4.659, -8.123], [-8.144, 4.689, -8.065], [-8.073, 2.852, -7.582], [-6.585, 0.046, -7.52], [-1.571, 2.728, -7.526], [-4.849, 2.835, -7.466], [-9.649, 0.058, -7.461], [-3.261, 5.546, -7.453], [-6.485, 0.018, -5.537], [-8.102, 2.791, -5.588], [-3.234, -0.012, -5.519], [-4.844, 2.809, -5.522], [-0.02, 0.02, -5.519], [-1.61, 2.796, -5.581], [-8.097, 4.663, -4.919], [0.015, 1.884, -4.886], [-4.884, 4.687, -4.893], [-6.487, 1.879, -4.9], [-1.614, 4.657, -4.892], [-3.227, 1.866, -4.893], [-8.097, 4.675, -2.929], [0.0, 1.87, -2.929], [-4.858, 4.675, -2.929], [-6.478, 1.87, -2.929], [-1.619, 4.675, -2.929], [-3.239, 1.87, -2.929], [-6.478, 0.0, -2.296], [-8.097, 2.805, -2.296], [-3.239, 0.0, -2.296], [-4.858, 2.805, -2.296], [0.0, 0.0, -2.296], [-1.619, 2.805, -2.296], [-6.478, 0.0, -0.316], [-8.097, 2.805, -0.316], [-3.239, 0.0, -0.316], [-4.858, 2.805, -0.316], [0.0, 0.0, -0.316], [-1.619, 2.805, -0.316], [-8.097, 4.675, 0.316], [0.0, 1.87, 0.316], [-4.858, 4.675, 0.316], [-6.478, 1.87, 0.316], [-1.619, 4.675, 0.316], [-3.239, 1.87, 0.316], [-8.097, 4.675, 2.296], [0.0, 1.87, 2.296], [-4.858, 4.675, 2.296], [-6.478, 1.87, 2.296], [-1.619, 4.675, 2.296], [-3.239, 1.87, 2.296], [-6.478, 0.0, 2.929], [-8.097, 2.805, 2.929], [-3.239, 0.0, 2.929], [-4.858, 2.805, 2.929], [0.0, 0.0, 2.929], [-1.619, 2.805, 2.929], [-6.468, 0.015, 4.935], [-8.089, 2.814, 4.924], [-3.238, -0.024, 4.942], [-4.873, 2.807, 4.93], [-0.004, -0.005, 4.943], [-1.624, 2.81, 4.929], [-8.084, 4.68, 5.499], [0.006, 1.879, 5.481], [-4.869, 4.667, 5.524], [-6.486, 1.876, 5.527], [-1.616, 4.665, 5.526], [-3.248, 1.861, 5.46], [-4.85, 2.762, 8.092], [-8.104, 2.847, 8.12], [-3.258, 1.838, 7.454], [-6.497, 1.904, 7.558], [-1.646, 2.753, 8.07], [-1.604, 4.646, 7.596], [-8.064, 4.703, 7.508], [-9.704, 0.023, 8.01], [-9.707, 1.9, 7.476], [-3.231, -0.013, 8.044], [-6.472, 0.048, 8.107], [-4.878, 4.649, 7.555], [-1.745, 1.877, 9.959], [-9.053, 0.547, 9.926], [-3.663, 5.618, 10.036], [-6.409, 0.182, 10.162], [-9.231, 3.504, 9.941], [-0.115, 1.99, 10.938], [-5.048, 4.454, 10.816], [-6.694, 3.432, 10.286], [-4.147, 2.876, 10.098], [-8.04, 4.778, 10.903], [-3.339, 1.521, 11.233], [-1.697, 4.914, 12.713], [-6.477, 0.662, 12.526], [-6.571, 3.338, 12.62], [-1.627, 2.097, 13.004], [-4.365, 4.871, 13.431], [-9.06, 0.663, 13.273], [-9.105, 3.503, 13.302], [-4.332, 2.097, 13.582], [-7.123, 4.855, 14.767], [-2.447, 0.642, 14.952], [-7.167, 2.034, 14.834], [-2.452, 3.522, 14.985], [-9.873, 4.879, 15.788], [-5.012, 0.651, 15.955], [-9.897, 2.072, 15.782], [-5.024, 3.483, 15.97], [-2.834, 4.883, 17.251], [-7.702, 0.651, 17.059], [-2.835, 2.07, 17.215], [-7.708, 3.468, 17.056], [-5.566, 4.869, 18.304], [-10.342, 0.668, 18.182], [-5.571, 2.061, 18.284], [-10.347, 3.469, 18.189], [-8.232, 4.872, 19.396], [-3.468, 0.668, 19.547], [-8.236, 2.065, 19.392], [-3.457, 3.469, 19.541], [-1.165, 4.885, 20.484], [-6.104, 0.666, 20.63], [-1.168, 2.059, 20.495], [-6.091, 3.462, 20.61], [-4.027, 4.866, 21.836], [-8.761, 0.66, 21.671], [-3.984, 2.046, 21.817], [-8.809, 3.467, 21.679]]}, "structure_relaxed_in_r2scan": {"lattice_angstrom": [[0.0, 5.61, 0.0], [-9.716, 0.0, 0.0], [-5.826, -0.103, 38.032]], "species": ["Pd", "Pd", "Pd", "Pd", "Pd", "Pd", "Pd", "Pd", "Zn", "Ta", "Pd", "Ta", "O", "Ta", "O", "O", "O", "O", "O", "O", "Zn", "Zn", "Zn", "Zn", "Zn", "O", "O", "O", "O", "O", "O", "Zn", "Zn", "Zn", "Zn", "Zn", "Zn", "O", "O", "O", "O", "O", "O", "Zn", "Zn", "Zn", "Zn", "Zn", "Zn", "O", "O", "O", "O", "O", "O", "Zn", "Zn", "Zn", "Zn", "Zn", "Zn", "O", "O", "O", "O", "O", "O", "Zn", "Zn", "Zn", "Zn", "Zn", "Zn", "O", "O", "O", "O", "O", "O", "Zn", "Zn", "Zn", "Zn", "Zn", "Zn", "O", "O", "O", "O", "O", "O", "Zn", "Zn", "Zn", "Zn", "Zn", "Zn", "Zn", "Zn", "O", "O", "Zn", "O", "O", "Zn", "O", "Zn", "Zn", "O", "O", "O", "O", "O", "O", "Ta", "Ta", "O", "O", "Ta", "Ta", "Pd", "Pd", "Pd", "Pd", "Pd", "Pd", "Pd", "Pd", "Ta", "Ta", "Ta", "Ta", "Pd", "Pd", "Pd", "Pd", "Pd", "Pd", "Pd", "Pd", "Ta", "Ta", "Ta", "Ta", "Pd", "Pd", "Pd", "Pd", "Pd", "Pd", "Pd", "Pd", "Ta", "Ta", "Ta", "Ta"], "cartesian_positions_angstrom": [[-5.816, 3.614, -15.33], [-0.939, 4.96, -15.103], [-5.849, 0.736, -15.219], [-0.953, 2.222, -15.084], [-3.724, 2.146, -14.183], [-3.677, 4.972, -14.144], [-8.515, 0.822, -13.929], [-8.506, 3.656, -13.907], [-6.406, 2.321, -13.272], [-1.518, 0.719, -12.994], [-4.77, 0.815, -12.062], [-3.04, 3.45, -12.089], [-9.607, 0.549, -11.868], [-8.024, 4.797, -11.504], [-1.738, 2.18, -11.602], [-2.047, 5.018, -11.542], [-6.585, 3.802, -10.801], [-9.316, 3.697, -10.704], [-3.879, 3.42, -10.437], [-7.692, 0.702, -10.42], [-9.381, 1.783, -10.286], [-6.204, 1.912, -10.217], [-5.086, 4.94, -10.033], [-3.73, 1.469, -9.918], [-1.107, 4.601, -9.926], [-0.001, 1.848, -8.337], [-6.415, 1.921, -8.2], [-3.211, 1.813, -8.099], [-4.907, 4.7, -8.073], [-1.59, 4.663, -8.137], [-8.125, 4.682, -7.959], [-8.067, 2.828, -7.603], [-6.557, 0.055, -7.529], [-1.571, 2.743, -7.546], [-4.847, 2.835, -7.478], [-9.655, 0.052, -7.47], [-3.254, 5.546, -7.47], [-6.473, 0.018, -5.514], [-8.099, 2.78, -5.572], [-3.226, -0.019, -5.514], [-4.839, 2.804, -5.512], [-0.022, 0.016, -5.502], [-1.606, 2.793, -5.578], [-8.093, 4.66, -4.952], [0.017, 1.881, -4.898], [-4.875, 4.682, -4.908], [-6.482, 1.878, -4.91], [-1.61, 4.652, -4.903], [-3.222, 1.86, -4.911], [-8.097, 4.675, -2.929], [0.0, 1.87, -2.929], [-4.858, 4.675, -2.929], [-6.478, 1.87, -2.929], [-1.619, 4.675, -2.929], [-3.239, 1.87, -2.929], [-6.478, 0.0, -2.296], [-8.097, 2.805, -2.296], [-3.239, 0.0, -2.296], [-4.858, 2.805, -2.296], [0.0, 0.0, -2.296], [-1.619, 2.805, -2.296], [-6.478, 0.0, -0.316], [-8.097, 2.805, -0.316], [-3.239, 0.0, -0.316], [-4.858, 2.805, -0.316], [0.0, 0.0, -0.316], [-1.619, 2.805, -0.316], [-8.097, 4.675, 0.316], [0.0, 1.87, 0.316], [-4.858, 4.675, 0.316], [-6.478, 1.87, 0.316], [-1.619, 4.675, 0.316], [-3.239, 1.87, 0.316], [-8.097, 4.675, 2.296], [0.0, 1.87, 2.296], [-4.858, 4.675, 2.296], [-6.478, 1.87, 2.296], [-1.619, 4.675, 2.296], [-3.239, 1.87, 2.296], [-6.478, 0.0, 2.929], [-8.097, 2.805, 2.929], [-3.239, 0.0, 2.929], [-4.858, 2.805, 2.929], [0.0, 0.0, 2.929], [-1.619, 2.805, 2.929], [-6.464, 0.017, 4.92], [-8.085, 2.812, 4.909], [-3.228, -0.025, 4.924], [-4.865, 2.805, 4.913], [-0.005, -0.011, 4.924], [-1.62, 2.806, 4.909], [-8.081, 4.681, 5.519], [0.007, 1.875, 5.503], [-4.862, 4.668, 5.541], [-6.478, 1.881, 5.551], [-1.612, 4.657, 5.559], [-3.241, 1.861, 5.491], [-4.83, 2.775, 8.143], [-8.104, 2.85, 8.15], [-3.25, 1.841, 7.465], [-6.484, 1.917, 7.56], [-1.629, 2.737, 8.16], [-1.597, 4.627, 7.597], [-8.056, 4.707, 7.505], [-9.701, 0.018, 8.064], [-9.694, 1.887, 7.472], [-3.218, -0.011, 8.087], [-6.463, 0.053, 8.141], [-4.868, 4.656, 7.54], [-1.698, 1.896, 9.993], [-9.134, 0.43, 9.976], [-3.644, 5.628, 10.049], [-6.415, 0.177, 10.164], [-9.158, 3.394, 9.934], [-0.062, 1.929, 11.033], [-5.041, 4.474, 10.817], [-6.652, 3.414, 10.293], [-4.106, 2.904, 10.106], [-8.044, 4.706, 10.921], [-3.314, 1.53, 11.241], [-1.69, 4.968, 12.691], [-6.475, 0.659, 12.512], [-6.53, 3.312, 12.615], [-1.64, 2.16, 12.984], [-4.358, 4.879, 13.451], [-9.071, 0.667, 13.325], [-9.096, 3.508, 13.268], [-4.307, 2.104, 13.571], [-7.116, 4.858, 14.727], [-2.401, 0.654, 14.923], [-7.182, 2.038, 14.812], [-2.439, 3.544, 14.998], [-9.87, 4.886, 15.767], [-5.003, 0.66, 15.923], [-9.85, 2.089, 15.74], [-5.024, 3.49, 15.94], [-2.853, 4.886, 17.238], [-7.712, 0.66, 17.038], [-2.849, 2.081, 17.198], [-7.724, 3.48, 17.032], [-5.607, 4.882, 18.279], [-10.341, 0.679, 18.132], [-5.584, 2.072, 18.261], [-10.34, 3.477, 18.152], [-8.247, 4.879, 19.358], [-3.519, 0.679, 19.514], [-8.242, 2.071, 19.351], [-3.503, 3.477, 19.525], [-1.2, 4.895, 20.422], [-6.152, 0.675, 20.605], [-1.2, 2.059, 20.448], [-6.142, 3.478, 20.581], [-4.081, 4.88, 21.824], [-8.818, 0.669, 21.623], [-4.054, 2.061, 21.801], [-8.858, 3.471, 21.635]]}}, {"contact_face": "(001)", "contact_strains_percent": [5.7, -2.6], "area_angstrom2": 45.4, "formula": "O48Pd24Ta15Zn40", "electron_barrier_eV": -1.53, "hole_barrier_eV": 4.03, "interface_energy_J_per_m2": -1.34, "rough_electron_barrier_at_the_opposite_face_eV": 1.39, "depth_of_the_deepest_atom_whose_bonding_differs_from_the_bulks_angstrom": 5.0, "k_mesh": [6, 4, 1], "largest_force_eV_per_angstrom": 0.096, "relaxation_settled": true, "thickest_mixed_layer_angstrom": 1.6, "contact_atoms": 39, "contact_atoms_over_3.6_angstrom_from_the_semiconductors": 22, "structure_from_the_learned_potential": {"lattice_angstrom": [[0.0, 5.61, 0.0], [-8.097, -2.805, 0.0], [0.146, -0.342, 37.583]], "species": ["Pd", "Pd", "Pd", "Pd", "Pd", "Pd", "Pd", "Pd", "Ta", "Zn", "Ta", "O", "O", "Ta", "O", "O", "O", "O", "Zn", "Zn", "O", "Zn", "Zn", "O", "O", "O", "O", "O", "Zn", "Zn", "Zn", "Zn", "Zn", "O", "O", "O", "O", "O", "Zn", "Zn", "Zn", "Zn", "Zn", "O", "O", "O", "O", "O", "Zn", "Zn", "Zn", "Zn", "Zn", "O", "O", "O", "O", "O", "Zn", "Zn", "Zn", "Zn", "Zn", "O", "O", "O", "O", "O", "Zn", "Zn", "Zn", "Zn", "Zn", "O", "O", "O", "O", "O", "Zn", "Zn", "Zn", "Zn", "Zn", "Zn", "O", "Zn", "O", "Zn", "O", "Zn", "O", "Zn", "O", "O", "O", "Ta", "O", "O", "O", "Ta", "O", "Ta", "Ta", "Pd", "Pd", "Pd", "Pd", "Pd", "Pd", "Pd", "Pd", "Ta", "Ta", "Ta", "Ta", "Pd", "Pd", "Pd", "Pd", "Pd", "Pd", "Pd", "Pd", "Ta", "Ta", "Ta", "Ta"], "cartesian_positions_angstrom": [[-2.802, 0.051, -15.617], [-6.837, -0.006, -15.57], [-6.838, 2.771, -15.517], [-2.814, 2.862, -15.496], [-4.941, -1.432, -14.129], [-0.664, 1.379, -14.095], [-0.706, 4.192, -14.076], [-4.844, 1.396, -13.947], [-2.84, -0.401, -13.087], [-6.842, 0.043, -12.88], [-6.82, 2.838, -12.657], [-2.178, 1.176, -12.343], [-3.25, 4.376, -11.392], [-3.456, 2.292, -11.37], [-5.443, 3.047, -11.211], [-8.038, 2.73, -11.009], [-6.759, -0.009, -10.852], [-1.84, 2.638, -10.367], [-5.038, -0.759, -10.176], [-1.452, 4.542, -10.167], [-4.172, 1.05, -10.281], [-0.136, 1.738, -10.106], [-6.432, 1.715, -9.988], [-4.883, -0.963, -8.255], [-1.602, 4.724, -8.265], [-8.075, -0.945, -8.17], [-6.502, 1.869, -8.114], [-3.238, 1.895, -7.786], [-1.623, 2.826, -7.538], [-3.264, 0.022, -7.57], [-4.846, 2.815, -7.483], [-6.466, -0.034, -7.48], [-0.035, 0.017, -7.465], [-6.471, 0.001, -5.54], [-3.242, -0.036, -5.557], [-4.896, 2.822, -5.498], [-0.009, 0.006, -5.528], [-1.578, 2.829, -5.533], [0.0, 1.878, -4.897], [-4.848, -0.931, -4.893], [-6.487, 1.869, -4.897], [-1.636, 4.675, -4.897], [-3.23, 1.868, -4.986], [0.0, 1.87, -2.929], [-4.858, -0.935, -2.929], [-6.478, 1.87, -2.929], [-1.619, 4.675, -2.929], [-3.239, 1.87, -2.929], [-6.478, 0.0, -2.296], [-3.239, 0.0, -2.296], [-4.858, 2.805, -2.296], [0.0, 0.0, -2.296], [-1.619, 2.805, -2.296], [-6.478, 0.0, -0.316], [-3.239, 0.0, -0.316], [-4.858, 2.805, -0.316], [0.0, 0.0, -0.316], [-1.619, 2.805, -0.316], [0.0, 1.87, 0.316], [-4.858, -0.935, 0.316], [-6.478, 1.87, 0.316], [-1.619, 4.675, 0.316], [-3.239, 1.87, 0.316], [0.0, 1.87, 2.296], [-4.858, -0.935, 2.296], [-6.478, 1.87, 2.296], [-1.619, 4.675, 2.296], [-3.239, 1.87, 2.296], [-6.478, 0.0, 2.929], [-3.239, 0.0, 2.929], [-4.858, 2.805, 2.929], [0.0, 0.0, 2.929], [-1.619, 2.805, 2.929], [-6.495, -0.021, 4.955], [-3.243, 0.036, 4.949], [-4.821, 2.772, 4.925], [-0.004, 0.007, 4.965], [-1.645, 2.799, 4.924], [-0.04, 1.886, 5.516], [-4.854, -0.964, 5.445], [-6.462, 1.866, 5.45], [-1.637, 4.66, 5.465], [-3.21, 1.885, 5.718], [-8.127, -2.809, 7.814], [-1.679, 4.657, 7.526], [-3.28, 0.154, 7.728], [-0.104, 1.915, 7.61], [-6.46, -0.044, 7.87], [-4.863, -1.058, 7.489], [-1.945, 2.712, 7.959], [-6.476, 1.864, 7.517], [-4.632, 2.61, 7.777], [-4.179, 1.151, 9.183], [-2.411, 2.965, 10.016], [-2.017, 0.144, 11.023], [-3.639, 1.382, 10.948], [-5.084, 2.64, 11.277], [-4.695, -0.089, 11.588], [-8.218, -0.451, 11.315], [-1.47, 3.771, 11.462], [-7.954, 2.076, 11.79], [-4.716, -1.68, 12.578], [-8.686, -1.889, 12.428], [-2.595, 2.517, 13.524], [-2.64, -0.311, 13.8], [-6.732, -0.354, 13.839], [-6.689, 2.48, 13.865], [-4.634, 1.066, 15.16], [-0.642, 3.88, 15.177], [-4.643, 3.848, 15.197], [-0.664, 1.095, 15.155], [-2.642, -0.344, 16.54], [-6.696, -0.331, 16.52], [-2.648, 2.459, 16.494], [-6.702, 2.462, 16.538], [-8.721, 1.059, 17.926], [-4.673, 3.867, 17.928], [-8.71, -1.735, 17.914], [-4.669, 1.07, 17.921], [-2.639, -0.337, 19.263], [-6.691, -0.329, 19.289], [-2.643, 2.46, 19.302], [-6.704, 2.47, 19.305], [-4.68, 1.071, 20.694], [-8.73, 1.06, 20.679], [-4.672, 3.864, 20.658], [-8.704, -1.73, 20.692]]}, "structure_relaxed_in_r2scan": {"lattice_angstrom": [[0.0, 5.61, 0.0], [-8.097, -2.805, 0.0], [0.13, -0.363, 37.493]], "species": ["Pd", "Pd", "Pd", "Pd", "Pd", "Pd", "Pd", "Pd", "Ta", "Zn", "Ta", "O", "O", "Ta", "O", "O", "O", "O", "Zn", "Zn", "O", "Zn", "Zn", "O", "O", "O", "O", "O", "Zn", "Zn", "Zn", "Zn", "Zn", "O", "O", "O", "O", "O", "Zn", "Zn", "Zn", "Zn", "Zn", "O", "O", "O", "O", "O", "Zn", "Zn", "Zn", "Zn", "Zn", "O", "O", "O", "O", "O", "Zn", "Zn", "Zn", "Zn", "Zn", "O", "O", "O", "O", "O", "Zn", "Zn", "Zn", "Zn", "Zn", "O", "O", "O", "O", "O", "Zn", "Zn", "Zn", "Zn", "Zn", "Zn", "O", "Zn", "O", "Zn", "O", "Zn", "O", "Zn", "O", "O", "O", "Ta", "O", "O", "O", "Ta", "O", "Ta", "Ta", "Pd", "Pd", "Pd", "Pd", "Pd", "Pd", "Pd", "Pd", "Ta", "Ta", "Ta", "Ta", "Pd", "Pd", "Pd", "Pd", "Pd", "Pd", "Pd", "Pd", "Ta", "Ta", "Ta", "Ta"], "cartesian_positions_angstrom": [[-2.78, 0.101, -15.58], [-6.843, 0.022, -15.522], [-6.818, 2.791, -15.474], [-2.818, 2.894, -15.426], [-4.951, -1.392, -14.105], [-0.68, 1.407, -14.072], [-0.696, 4.234, -14.044], [-4.837, 1.438, -13.918], [-2.844, -0.378, -13.086], [-6.833, 0.074, -12.889], [-6.829, 2.867, -12.668], [-2.185, 1.155, -12.252], [-3.228, 4.352, -11.404], [-3.451, 2.28, -11.315], [-5.436, 3.05, -11.212], [-8.028, 2.722, -11.005], [-6.769, -0.028, -10.853], [-1.854, 2.631, -10.284], [-5.042, -0.783, -10.201], [-1.454, 4.545, -10.18], [-4.204, 1.037, -10.238], [-0.142, 1.725, -10.105], [-6.401, 1.695, -9.998], [-4.886, -0.98, -8.261], [-1.607, 4.728, -8.265], [-8.077, -0.952, -8.157], [-6.511, 1.86, -8.116], [-3.25, 1.89, -7.721], [-1.627, 2.826, -7.56], [-3.273, 0.011, -7.587], [-4.867, 2.81, -7.478], [-6.464, -0.04, -7.492], [-0.036, 0.012, -7.468], [-6.469, -0.004, -5.541], [-3.243, -0.047, -5.554], [-4.905, 2.819, -5.483], [-0.011, 0.001, -5.523], [-1.572, 2.828, -5.531], [0.002, 1.875, -4.906], [-4.848, -0.933, -4.896], [-6.492, 1.862, -4.902], [-1.638, 4.671, -4.903], [-3.228, 1.864, -5.021], [0.0, 1.87, -2.929], [-4.858, -0.935, -2.929], [-6.478, 1.87, -2.929], [-1.619, 4.675, -2.929], [-3.239, 1.87, -2.929], [-6.478, 0.0, -2.296], [-3.239, 0.0, -2.296], [-4.858, 2.805, -2.296], [0.0, 0.0, -2.296], [-1.619, 2.805, -2.296], [-6.478, 0.0, -0.316], [-3.239, 0.0, -0.316], [-4.858, 2.805, -0.316], [0.0, 0.0, -0.316], [-1.619, 2.805, -0.316], [0.0, 1.87, 0.316], [-4.858, -0.935, 0.316], [-6.478, 1.87, 0.316], [-1.619, 4.675, 0.316], [-3.239, 1.87, 0.316], [0.0, 1.87, 2.296], [-4.858, -0.935, 2.296], [-6.478, 1.87, 2.296], [-1.619, 4.675, 2.296], [-3.239, 1.87, 2.296], [-6.478, 0.0, 2.929], [-3.239, 0.0, 2.929], [-4.858, 2.805, 2.929], [0.0, 0.0, 2.929], [-1.619, 2.805, 2.929], [-6.489, -0.02, 4.948], [-3.243, 0.038, 4.946], [-4.804, 2.772, 4.918], [0.001, 0.011, 4.959], [-1.638, 2.805, 4.91], [-0.038, 1.894, 5.54], [-4.848, -0.966, 5.466], [-6.449, 1.872, 5.465], [-1.636, 4.666, 5.48], [-3.191, 1.886, 5.77], [-8.097, -2.808, 7.867], [-1.659, 4.674, 7.539], [-3.267, 0.064, 7.873], [-0.085, 1.912, 7.63], [-6.45, -0.049, 7.924], [-4.863, -1.073, 7.51], [-1.917, 2.724, 8.014], [-6.467, 1.849, 7.522], [-4.63, 2.601, 7.829], [-4.182, 1.156, 9.178], [-2.42, 2.966, 9.999], [-2.042, 0.129, 10.958], [-3.652, 1.366, 10.981], [-5.042, 2.688, 11.252], [-4.75, -0.069, 11.571], [-8.229, -0.451, 11.279], [-1.432, 3.782, 11.426], [-7.94, 2.092, 11.72], [-4.771, -1.649, 12.607], [-8.679, -1.891, 12.418], [-2.613, 2.552, 13.434], [-2.634, -0.306, 13.723], [-6.754, -0.345, 13.818], [-6.708, 2.49, 13.833], [-4.625, 1.062, 15.124], [-0.656, 3.891, 15.144], [-4.61, 3.83, 15.179], [-0.709, 1.123, 15.104], [-2.636, -0.338, 16.507], [-6.703, -0.339, 16.484], [-2.647, 2.466, 16.52], [-6.698, 2.454, 16.507], [-8.721, 1.055, 17.895], [-4.675, 3.864, 17.903], [-8.712, -1.741, 17.874], [-4.678, 1.07, 17.891], [-2.65, -0.352, 19.213], [-6.694, -0.329, 19.25], [-2.638, 2.451, 19.281], [-6.705, 2.473, 19.261], [-4.691, 1.066, 20.653], [-8.714, 1.074, 20.635], [-4.681, 3.863, 20.616], [-8.699, -1.721, 20.637]]}}], "notes_on_the_results": {"notes": ["in cell 3 one or more of the contact's atoms have at least four O neighbours, as in their oxide, which the mixed layer's thickness can miss; the barrier is that of this reacted interface", "in cells 1, 2 and 3 the two interfaces together hold much more O than the semiconductor's formula gives, as the search could add and remove atoms; a real contact with less O to draw on could have another barrier", "at electron barriers under 0.37 eV the Fermi level is inside r²SCAN's own conduction band, whose electrons may hold the barrier up", "in 2 of its 3 cells the two crystals have mixed, so the interface isn't abrupt: the barrier there is that of the mixed layer found, and not of the contact's own crystal and face, and the interface energy includes the heat of that reaction, as far as this thin cell and short search let it go", "the search could add or remove atoms at the chemical potentials given, as if from a reservoir, and the interface energy includes what that gained; had the two crystals been their only source, with pure elements left over, the same cells would give 1.19 J/m², or less if those elements reacted in turn"]}, "run_times": ["structure search with the learned potential PET-MAD, 8 runs (127 to 189 atoms): 520 to 899 s each on 16 vCPUs (AMD EPYC, Intel Xeon).", "r²SCAN relaxation in our DFT code, 3 runs (127 to 156 atoms): 109 to 272 s each on 16 vCPUs (AMD EPYC).", "r²SCAN single point in our DFT code (152 atoms): 1,106 s on 16 vCPUs (AMD EPYC).", "r²SCAN single point in our DFT code, 2 runs (127 to 156 atoms): 212 to 439 s each on 16 vCPUs (AMD EPYC)."]}